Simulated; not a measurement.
{"series": "Rh in conducting carbides, on a metal's site", "what_changes": "the host", "about": "These values are gathered from the members' own records, and the series may have further members that aren't given here. A pair of members is compared in the methods that have both. The methods disagree on it if two put it in opposite orders, each by more than any stated margin, and it's otherwise too close to tell if one is within that margin. Signs are counted likewise. A percentage is null where the mean size is within the margin. Agreement between methods doesn't show that they're right.", "quantities": [{"quantity": "the solution energy from the guest's element, with the replaced atom going to its own pure element, in eV", "methods_and_checks": [{"for": ["TiC (Ti site)", "Ti₂AlC (Al site)", "Ti₂AlC (Ti site)", "Ti₃SiC₂ (Ti site)", "V₂AlC (Al site)", "V₂AlC (V site)", "ZrC (Zr site)", "NbC (Nb site)", "Mo₂C (Mo site)", "hexagonal MoC (Mo site)", "HfC (Hf site)", "TaC (Ta site)", "Ta₂AlC (Al site)", "Ta₂AlC (Ta site)", "Ta₂C (Ta site)", "WC (W site)", "W₂C (W site)"], "about": "Calculated in the DFT code at 0 K, at r²SCAN's structures, which began from a learned potential's search. The other methods are single points. These solution energies haven't been checked against measurements."}, {"for": ["VC (V site)"], "about": "The other methods are single points. These solution energies haven't been checked against measurements."}], "members": [{"member": "TiC (Ti site)", "r²SCAN": 3.86, "PBEsol": 3.69, "RPBE": 3.6, "optB86b-vdW": 3.74}, {"member": "Ti₂AlC (Al site)", "r²SCAN": 0.61, "PBEsol": 0.71, "RPBE": 0.57, "optB86b-vdW": 0.65}, {"member": "Ti₂AlC (Ti site)", "r²SCAN": 1.44, "PBEsol": 1.29, "RPBE": 1.31, "optB86b-vdW": 1.32}, {"member": "Ti₃SiC₂ (Ti site)", "r²SCAN": 2.15, "PBEsol": 2.09, "RPBE": 2.01, "optB86b-vdW": 2.13}, {"member": "VC (V site)"}, {"member": "V₂AlC (Al site)", "r²SCAN": 0.19, "PBEsol": 0.16, "RPBE": 0.05, "optB86b-vdW": 0.16}, {"member": "V₂AlC (V site)", "r²SCAN": 1.26, "PBEsol": 1.31, "RPBE": 1.22, "optB86b-vdW": 1.27}, {"member": "ZrC (Zr site)", "r²SCAN": 4.62, "PBEsol": 4.5, "RPBE": 4.32, "optB86b-vdW": 4.47}, {"member": "NbC (Nb site)", "note": "Its own record lists a doubt.", "r²SCAN": 3.6, "PBEsol": 3.68, "RPBE": 3.51, "optB86b-vdW": 3.63}, {"member": "Mo₂C (Mo site)", "r²SCAN": 0.9, "PBEsol": 0.99, "RPBE": 0.91, "optB86b-vdW": 0.96}, {"member": "hexagonal MoC (Mo site)", "r²SCAN": 1.81, "PBEsol": 1.73, "RPBE": 1.74, "optB86b-vdW": 1.78}, {"member": "HfC (Hf site)", "r²SCAN": 4.58, "PBEsol": 4.48, "RPBE": 4.3, "optB86b-vdW": 4.45}, {"member": "TaC (Ta site)", "r²SCAN": 3.69, "PBEsol": 3.85, "optB86b-vdW": 3.76}, {"member": "Ta₂AlC (Al site)", "r²SCAN": 0.35, "PBEsol": 0.39, "RPBE": 0.21, "optB86b-vdW": 0.36}, {"member": "Ta₂AlC (Ta site)", "r²SCAN": 1.6, "PBEsol": 1.66, "RPBE": 1.48, "optB86b-vdW": 1.57}, {"member": "Ta₂C (Ta site)", "r²SCAN": 2.02, "PBEsol": 1.78, "RPBE": 1.81, "optB86b-vdW": 1.8}, {"member": "WC (W site)", "r²SCAN": 2.18, "PBEsol": 2.14, "RPBE": 2.11, "optB86b-vdW": 2.18}, {"member": "W₂C (W site)", "r²SCAN": 0.58, "PBEsol": 0.72, "RPBE": 0.6, "optB86b-vdW": 0.68}]}, {"quantity": "the migration barrier of the guest and a vacancy as a pair, along the easiest direction, in eV", "methods_and_checks": [{"for": ["TiC (Ti site)", "Ti₂AlC (Al site)", "V₂AlC (Al site)", "ZrC (Zr site)", "NbC (Nb site)", "Mo₂C (Mo site)", "hexagonal MoC (Mo site)", "HfC (Hf site)", "TaC (Ta site)", "Ta₂AlC (Al site)", "Ta₂C (Ta site)", "WC (W site)", "W₂C (W site)"], "about": "Calculated in the DFT code at 0 K, at r²SCAN's structures, which began from a learned potential's search. The other methods are single points. In compounds, activation energies were on average 51% off the measured ones, and 9 of 10 were too high. That misses our mark for the values."}, {"for": ["VC (V site)"], "about": "The other methods are single points. In compounds, activation energies were on average 51% off the measured ones, and 9 of 10 were too high. That misses our mark for the values."}], "members": [{"member": "TiC (Ti site)", "note": "A host atom's hop limits the path, and atoms can take wrong sites well under its top. Cycles with two host atoms on wrong sites weren't tried, so the barrier is an upper bound. Its own record lists a doubt.", "r²SCAN": 5.32, "PBEsol": 5.54, "RPBE": 5.22, "optB86b-vdW": 5.2}, {"member": "Ti₂AlC (Al site)", "r²SCAN": 0.92, "PBEsol": 0.93, "RPBE": 0.83, "optB86b-vdW": 0.84}, {"member": "VC (V site)"}, {"member": "V₂AlC (Al site)", "r²SCAN": 1.01, "PBEsol": 1.01, "RPBE": 0.92, "optB86b-vdW": 0.93}, {"member": "ZrC (Zr site)", "note": "Its own record lists a doubt.", "r²SCAN": 5.42, "PBEsol": 6.09, "RPBE": 5.43, "optB86b-vdW": 5.64}, {"member": "NbC (Nb site)", "note": "Its own record lists a doubt.", "r²SCAN": 4.3, "PBEsol": 4.58, "RPBE": 4.16, "optB86b-vdW": 4.45}, {"member": "Mo₂C (Mo site)", "r²SCAN": 2.78, "PBEsol": 2.9, "RPBE": 2.75, "optB86b-vdW": 2.79}, {"member": "hexagonal MoC (Mo site)", "r²SCAN": 3.31, "PBEsol": 3.52, "RPBE": 3.19, "optB86b-vdW": 3.39}, {"member": "HfC (Hf site)", "note": "Its own record lists a doubt.", "r²SCAN": 4.77, "PBEsol": 4.41, "RPBE": 4.47, "optB86b-vdW": 4.47}, {"member": "TaC (Ta site)", "r²SCAN": 4.63, "PBEsol": 4.86, "RPBE": 4.43, "optB86b-vdW": 4.71}, {"member": "Ta₂AlC (Al site)", "note": "Its own record lists a doubt.", "r²SCAN": 0.83, "PBEsol": 0.78, "RPBE": 0.72, "optB86b-vdW": 0.75}, {"member": "Ta₂C (Ta site)", "r²SCAN": 3.24, "PBEsol": 3.23, "RPBE": 3.15, "optB86b-vdW": 3.08}, {"member": "WC (W site)", "r²SCAN": 3.96, "PBEsol": 4.06, "RPBE": 3.84, "optB86b-vdW": 3.96}, {"member": "W₂C (W site)", "r²SCAN": 3.06, "PBEsol": 3.03, "optB86b-vdW": 2.92}]}, {"quantity": "the activation energy at a fixed concentration of vacancies, in eV", "methods_and_checks": [{"for": ["TiC (Ti site)", "Ti₂AlC (Al site)", "V₂AlC (Al site)", "ZrC (Zr site)", "NbC (Nb site)", "Mo₂C (Mo site)", "hexagonal MoC (Mo site)", "HfC (Hf site)", "TaC (Ta site)", "Ta₂AlC (Al site)", "Ta₂C (Ta site)", "WC (W site)", "W₂C (W site)"], "about": "Calculated in the DFT code at 0 K, at r²SCAN's structures, which began from a learned potential's search. The other methods are single points. In compounds, activation energies were on average 51% off the measured ones, and 9 of 10 were too high. That misses our mark for the values."}, {"for": ["VC (V site)"], "about": "The other methods are single points. In compounds, activation energies were on average 51% off the measured ones, and 9 of 10 were too high. That misses our mark for the values."}], "members": [{"member": "TiC (Ti site)", "note": "A host atom's hop limits the path, and atoms can take wrong sites well under its top. Cycles with two host atoms on wrong sites weren't tried, so the barrier is an upper bound. Its own record lists a doubt.", "r²SCAN": 4.45, "PBEsol": 4.63, "RPBE": 4.35, "optB86b-vdW": 4.3}, {"member": "Ti₂AlC (Al site)", "r²SCAN": 0.65, "PBEsol": 0.65, "RPBE": 0.6, "optB86b-vdW": 0.62}, {"member": "VC (V site)"}, {"member": "V₂AlC (Al site)", "r²SCAN": 1.07, "PBEsol": 1.09, "RPBE": 0.99, "optB86b-vdW": 1.0}, {"member": "ZrC (Zr site)", "note": "Its own record lists a doubt.", "PBEsol": 3.86, "RPBE": 3.61, "optB86b-vdW": 3.66}, {"member": "NbC (Nb site)", "note": "Its own record lists a doubt.", "r²SCAN": 4.05, "PBEsol": 4.36, "RPBE": 3.93, "optB86b-vdW": 4.23}, {"member": "Mo₂C (Mo site)", "r²SCAN": 2.33, "PBEsol": 2.46, "RPBE": 2.32, "optB86b-vdW": 2.37}, {"member": "hexagonal MoC (Mo site)", "r²SCAN": 2.8, "PBEsol": 3.05, "RPBE": 2.69, "optB86b-vdW": 2.91}, {"member": "HfC (Hf site)", "note": "Its own record lists a doubt.", "r²SCAN": 3.42, "RPBE": 3.12, "optB86b-vdW": 3.1}, {"member": "TaC (Ta site)", "r²SCAN": 4.29, "PBEsol": 4.53, "RPBE": 4.11, "optB86b-vdW": 4.38}, {"member": "Ta₂AlC (Al site)", "note": "Its own record lists a doubt.", "r²SCAN": 0.96, "PBEsol": 0.87, "RPBE": 0.85, "optB86b-vdW": 0.85}, {"member": "Ta₂C (Ta site)", "r²SCAN": 2.57, "PBEsol": 2.67, "RPBE": 2.54, "optB86b-vdW": 2.52}, {"member": "WC (W site)", "r²SCAN": 3.32, "PBEsol": 3.44, "RPBE": 3.21, "optB86b-vdW": 3.33}, {"member": "W₂C (W site)", "r²SCAN": 2.66, "PBEsol": 2.65, "RPBE": 2.63, "optB86b-vdW": 2.57}]}, {"quantity": "the binding energy of the lowest pair of the guest and a vacancy, positive where they attract, in eV", "methods_and_checks": [{"for": ["TiC (Ti site)", "Ti₂AlC (Al site)", "V₂AlC (Al site)", "ZrC (Zr site)", "NbC (Nb site)", "Mo₂C (Mo site)", "hexagonal MoC (Mo site)", "HfC (Hf site)", "TaC (Ta site)", "Ta₂AlC (Al site)", "Ta₂C (Ta site)", "WC (W site)", "W₂C (W site)"], "about": "Calculated in the DFT code at 0 K, at r²SCAN's structures, which began from a learned potential's search. The other methods are single points. In compounds, activation energies were on average 51% off the measured ones, and 9 of 10 were too high. That misses our mark for the values."}, {"for": ["VC (V site)"], "about": "The other methods are single points. In compounds, activation energies were on average 51% off the measured ones, and 9 of 10 were too high. That misses our mark for the values."}], "members": [{"member": "TiC (Ti site)", "note": "A host atom's hop limits the path, and atoms can take wrong sites well under its top. Cycles with two host atoms on wrong sites weren't tried, so the barrier is an upper bound. Its own record lists a doubt.", "r²SCAN": 0.87, "PBEsol": 0.91, "RPBE": 0.87, "optB86b-vdW": 0.9}, {"member": "Ti₂AlC (Al site)", "r²SCAN": 0.27, "PBEsol": 0.28, "RPBE": 0.23, "optB86b-vdW": 0.23}, {"member": "VC (V site)"}, {"member": "V₂AlC (Al site)", "r²SCAN": -0.06, "PBEsol": -0.07, "RPBE": -0.08, "optB86b-vdW": -0.08}, {"member": "ZrC (Zr site)", "note": "Its own record lists a doubt.", "r²SCAN": 1.77, "RPBE": 1.82}, {"member": "NbC (Nb site)", "note": "Its own record lists a doubt.", "r²SCAN": 0.26, "PBEsol": 0.22, "RPBE": 0.23, "optB86b-vdW": 0.22}, {"member": "Mo₂C (Mo site)", "r²SCAN": 0.46, "PBEsol": 0.44, "RPBE": 0.42, "optB86b-vdW": 0.42}, {"member": "hexagonal MoC (Mo site)", "r²SCAN": 0.51, "PBEsol": 0.48, "RPBE": 0.5, "optB86b-vdW": 0.48}, {"member": "HfC (Hf site)", "note": "Its own record lists a doubt.", "PBEsol": 1.42, "optB86b-vdW": 1.38}, {"member": "TaC (Ta site)", "r²SCAN": 0.34, "PBEsol": 0.33, "RPBE": 0.33, "optB86b-vdW": 0.33}, {"member": "Ta₂AlC (Al site)", "note": "Its own record lists a doubt.", "r²SCAN": -0.14, "PBEsol": -0.1, "RPBE": -0.13, "optB86b-vdW": -0.1}, {"member": "Ta₂C (Ta site)", "r²SCAN": 0.68, "PBEsol": 0.56, "RPBE": 0.62, "optB86b-vdW": 0.57}, {"member": "WC (W site)", "r²SCAN": 0.64, "PBEsol": 0.62, "RPBE": 0.62, "optB86b-vdW": 0.63}, {"member": "W₂C (W site)", "r²SCAN": 0.4, "PBEsol": 0.39, "RPBE": 0.36, "optB86b-vdW": 0.35}]}]}